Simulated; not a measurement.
{"formula": "Ag2CO3", "space_group": "P2_1/m", "property": "point defect", "of": {"defect": "Er on Ag's site"}, "method": {"name": "HSE06 supercell at one k-point, with the atoms held where r²SCAN left them after a search in PBEsol, and corrected for its size, with the 4f electrons of Er held in the core, as many as Er³⁺ has", "program": "VASP 6.6.1, with our DFT code for the band gap and the permittivities, and pydefect 0.10.1 for the correction", "known_error": "This sort of defect wasn't checked systematically, but donors' levels deeper than 0.1 eV were 0.3 eV from measured ones on average, and anion vacancies' 0.5 eV; any level at which the 4f shell of Er gains or loses an electron is missing, and so is any charge that needs one."}, "notes": ["Charges from +2 to 0 were calculated, in a supercell of 72 atoms whose images lie 9.8 Å apart. There, at one mean-value k-point, away from Γ, VASP relaxed eleven defect structures with PBEsol, and then, with r²SCAN, the best at each charge that the defect held. A relaxation stops, often at its first step in the second functional, once it is predicted to gain under 4 meV more in the first or 8 meV in the second, and that gain is counted. One that runs out of steps may have up to 50 meV left. The size correction (after Kumagai and Oba) uses a static permittivity taken as 8.9 to 16.7 by axis. In our DFT code's perturbation theory with r²SCAN a polar vibration is too near zero in frequency to fix the permittivity, and that vibration is taken as real and very soft.", "Only the nearest neighbours are listed, so longer bonds may be left out.", "The remaining notes are on the crystal's structure and ground state.", "r²SCAN puts Cu's and Ag's filled d levels too high, so such a compound's gap is typically 0.8 to 1.5 eV too narrow, and can close."], "caution": "Some of these results are doubtful; see the notes after them.", "structure": {"cell": {"a": 3.182, "b": 9.643, "c": 4.901, "beta": 93.57}, "sites": [["Ag", "4f", 0.2359, 0.0716, 0.2007], ["C", "2e", 0.7958, 0.25, 0.715], ["O", "2e", 0.9721, 0.25, 0.9607], ["O", "4f", 0.2915, 0.6348, 0.4066]], "relaxed_in": "r²SCAN", "starting_structure": "a measured one from the Crystallography Open Database"}, "values": {"host_band_gap_eV": 1.88, "stable_charges": null, "transition_levels": [{"charges": "+2/+1", "above_valence_band_eV": null, "below_conduction_band_eV": null}, {"charges": "+1/0", "above_valence_band_eV": null, "below_conduction_band_eV": null}]}, "ground_state": {"method": "r²SCAN", "program": "our DFT code", "energy_above_hull_meV_per_atom": 0, "magnetic_order": "none"}, "notes_on_the_results": {"notes": ["VASP then ran HSE06 on three of the defect's structures and on the perfect cell, with the atoms held. Those are the states that were stable in r²SCAN or might become so, and the hybrid hasn't tested any other charge. The valence-band top is the perfect cell's highest level, moved by r²SCAN's step from its k-point to the true top, and the gap of 1.9 eV is HSE06's by our DFT code.", "As the Fermi level rises through the gap, the defect's charge seems to go from +2 to +1, then 0. (+2/+1) isn't settled: at a charge of +1, no state was found that holds its electron, but with a calculated band mass of 0.74 free-electron masses that would be bound too tightly for a hydrogen-like model. Whatever that state's energy, the charges +2 and 0 cross 1.71 eV above the valence-band top and 0.17 eV below the conduction-band bottom. (+1/0) isn't settled: at a charge of +1, no state was found that holds its electron, but with a calculated band mass of 0.74 free-electron masses that would be bound too tightly for a hydrogen-like model. The charge of 0 may not be stable at all, since the state at a charge of +1 may lie lower. No negative state was found to be stable in the gap.", "Counting from the valence-band top, the study from r²SCAN's energies, in the same gap, has (+2/+1) not settled; (+1/0) not settled. Not all of that study's levels are settled.", "At a charge of +2, it has 5 O at 2.19 to 2.36 Å, where Ag had 4 O at 2.22 to 2.70 Å, and lies 0.5 Å off the site. At a charge of 0, it has 5 O at 2.20 to 2.26 Å, where Ag had 4 O at 2.22 to 2.70 Å, and lies 0.4 Å off the site, and one O atom has moved 0.8 Å towards the defect's site.", "In HSE06 some of the charge is in a band at a charge of +1, so that state is left out.", "At a charge of 0 a carrier has a wide orbital, which in so small a cell gains up to 0.15 eV too much by exchange with itself, so it may be bound that much less.", "The 4f electrons of Er are held in the core, so any band edge, level or trapping that they would bring is left out. No run was made at a negative charge, since the search stops where PBEsol shows no level of the defect's own for more electrons, so such a state isn't ruled out.", "These further numbers aren't settled. A state at a charge of +1 isn't counted, since some of the charge is in a band. If it is counted, then by HSE06's own states, at +2, +1 and 0, the metastable (+2/+1) lies 0.12 eV below the conduction-band bottom. The energy of so spread an electron depends on the cell. At its one k-point, the perfect crystal's lowest empty level lies 0.44 eV above the conduction-band bottom, and the electron gains up to 0.15 eV by exchange with itself."]}, "run_times": {"this_property": ["Our DFT code, r²SCAN single point (12 atoms, 56 k-points): 8 s on 4 vCPUs (Intel Xeon 6975P-C).", "Our DFT code, HSE06 single point with band energies (12 atoms, 108 k-points, bands at 5 k-points): 65 s on 16 vCPUs (AMD EPYC).", "Our DFT code, r²SCAN single point with band energies (12 atoms, 135 k-points, bands at 4 k-points): 7 s on 4 vCPUs (Intel Xeon).", "Our DFT code, r²SCAN DFPT Γ-point phonons, permittivity and Born charges with their ground state (12 atoms, 96 k-points, further k-points of its own for the field's response): 5.8 min on 4 vCPUs (Intel Xeon Platinum 8375C).", "Our DFT code, r²SCAN DFPT Γ-point phonons with their ground state (12 atoms, 432 k-points): 5 s on one H100 GPU.", "pydefect, finite-size charge corrections, 9 runs: 2 to 3 s each on 4 vCPUs (AMD EPYC), summing to 23 s.", "Its runs, timed or not, include those on the perfect crystal, and the semilocal search for the defect's structures."]}}